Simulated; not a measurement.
{"formula": "Li8BaAg4", "space_group": "I4/mmm", "property": "optical response and colour of a metal", "method": {"name": "r²SCAN", "program": "dft", "known_error": "In our tests on 21 metals, its reflectance near 633 nm missed the measured one by 4 percentage points in the median, but by 19 to 28 in copper, TiN and AuAl₂, and in an earlier test by 38 in VN."}, "notes": ["The spectrum is that of independent particles, without local fields or spin–orbit coupling. The free electrons' damping isn't calculated, but taken as 0.1 eV. The transitions between bands are smeared by 0.1 eV, and their lifetimes, which would smooth peaks and dips, are left out.", "A reflectance is a flat surface's at normal incidence, and the colour is that of its mirror reflection in daylight. They and ε are means over polarisations. The film is free-standing and has that mean ε, and the sunlight is AM1.5G. The sphere is far smaller than the wavelength, and a value for a range is a mean over photon energy.", "r²SCAN puts the filled d bands of Ag too high, so any transitions from them begin too low, in a true metal by some tenths of an eV.", "The lowest plasmon is taken as the first energy at which ε₁ rises through zero with an ε₂ under 2, or under 5 if that zero is sharp. The strongest peak of energy loss can lie far higher."], "values": {"unscreened_plasma_energy_of_free_electrons_eV": 4.18, "least_unscreened_plasma_energy_over_polarisations_eV": 3.92, "polarisation_of_plasmon_and_onset": "along c", "lowest_plasmon_eV": 7.45, "interband_onset_eV": null, "reflectance_percent": {"450 nm": 74, "550 nm": 81, "633 nm": 84, "650 nm": 84}, "permittivity_at_633_nm": {"ε1": -13, "ε2": 5.1}, "interband_ε2": {"0.5 eV": 93, "0.75 eV": 69, "1 eV": 38, "1.25 eV": 19, "1.5 eV": 10, "2 eV": 4.6, "3 eV": 2.2, "5 eV": 2.4}, "plasmonic_quality_−ε1/ε2_at_633_nm": 2.6, "colour_CIELAB": {"L*": 92, "a*": 0, "b*": 5, "C*": 5}, "sunlight_absorbed_by_an_opaque_piece_percent": 19, "daylight_through_a_10_nm_film_percent": 53, "width_of_hyperbolic_range_eV": 0.0, "absorption_of_a_small_sphere_in_water_um2_per_um3": {"400 to 700 nm": 49, "700 to 1350 nm": 2.7}, "mean_interband_ε2_from_800_to_2500_nm": 42}, "structure": {"cell": {"a": 9.618, "c": 5.664}, "sites": [["Li", "8i", 0.3535, 0, 0], ["Li", "8j", 0.2607, 0.5, 0], ["Ba", "2a", 0, 0, 0], ["Ag", "8f", 0.25, 0.25, 0.25]], "relaxed_in": "r²SCAN", "starting_structure": "a calculated one from the Alexandria database"}, "ground_state": {"method": "r²SCAN", "program": "dft", "energy_above_hull_meV_per_atom": 18, "magnetic_order": "none"}, "notes_on_the_results": {"notes": ["The free electrons' plasma energy is 4.18 eV (3.9 across c and 4.6 along c). The plasmon is given for light polarised along c, where the crystal conducts best. With the transitions between bands, the lowest plasmon lies at 7.45 eV, where that polarisation's ε₁ rises through zero and ε₂, with the free electrons' part, is 0.66. By axis, the lowest plasmons are: 4.20 eV across c and 7.45 eV along c.", "Up to 8 eV, the mean ε₂ of the transitions between bands has a local peak of 2.5 at 5.1 eV. For light polarised along c, the ε₂ of the transitions between bands is already over 1 at 0.3 eV, the lowest energy that is looked at, so no onset is given. A clear window, in which it stays under 1 just above the plasmon, is looked for only where the plasmon lies under 5 eV.", "At 633 nm, depending on the polarisation, it reflects 83% across c and 85% along c, a contrast of 2 points.", "Between 0.5 and 5 eV, a small sphere of it in water absorbs with its most prominent peak at 3.28 eV, where its cross-section for each volume is 173 μm² per μm³ and ε is −3.0 + 1.6i for the polarisation that absorbs most. The sphere's plasmon needs ε₁ near −3.5 and a small ε₂.", "From 4.65 eV to 5.17 eV, ε₁ is negative for one polarisation and positive for another, and that is the widest of several such stretches. But to count as hyperbolic it has to be larger in size than ε₂ in both, and no such range is 0.05 eV wide. Within that stretch it comes nearest at 4.92 eV, where ε is 0.31 + 2.5i across c and −1.6 + 2.3i along c."]}, "run_times": {"this_property": ["r²SCAN single point with independent-particle optics (13 atoms, 256 k-points, 128-point k-mesh for the optics, 137 bands, k·p interpolation between the k-points): 2.0 min on 4 vCPUs (Intel Xeon)."]}}